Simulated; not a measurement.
{"title": "On CoF₂(110), one Co atom takes 2 Cl in exchange for the surface's halide", "sort": "ligand exchange", "process": "A model of a step in thermal atomic layer etching. Materials and reagents are varied systematically, so this pair needn't be a known or workable etch.", "surface": "CoF₂(110). The reacting atom is one of the top Co atoms, chosen for its low coordination. It starts with 5 F as neighbours, of which no F is terminal.", "notation": "Each energy is that of its equation's right side less the left, so it's negative where energy is released. What isn't in square brackets is a gas.", "series": [{"series": "On fluorides and fluorinated surfaces, a metal atom takes 2 Cl in exchange for the surface's halide", "what_changes": "the surface", "here": "CoF₂(110)"}, {"series": "On the (110) face of a rutile difluoride, a metal atom takes 2 Cl in exchange for the surface's halide", "what_changes": "the compound", "here": "CoF₂"}, {"series": "On CoF₂(110), one Co atom takes 2 of an anionic ligand in exchange for the surface's halide", "what_changes": "the ligand", "here": "Cl"}, {"series": "On CoF₂(110), one Co atom takes one Cl after another", "what_changes": "their number", "here": 2}, {"series": "On fluorides and fluorinated surfaces, a metal atom takes as many Cl as its valence", "what_changes": "the surface", "here": "CoF₂(110)"}], "method": {"slab": "The slab was cut from the crystal, at r²SCAN+rVV10's lattice, as a stoichiometric and nonpolar one whose ending the learned potential PET-MAD chose. Both its sides were relaxed in r²SCAN+rVV10 before its lowest atoms were held. Its ions start in high spin, in an antiferromagnetic order. The searches for lower electronic states keep that order, and no Hubbard U is used. For this record DFT relaxed all but the 30 held atoms of the slab's 108 (Co₃₆F₇₂), in a periodic cell of 11.58 by 11.58 Å at 111° (1.25 nm²) that is 27.5 Å high.", "dft": "Plane-wave PAW DFT in our DFT code, with a cutoff of 570 eV (around which the plane waves fade out), the Γ point alone, Gaussian smearing of 0.02 eV and a dipole correction. Each gas is one molecule in a box, at the same cutoff. Structures were converged on r²SCAN+rVV10's own forces, to 0.03 eV/Å unless a doubt says otherwise, by our optimiser, in which a learned potential only chooses the next point. Each energy is then a single point with a search for lower electronic states, magnetic ones included. The values in HSE06-D3(BJ), rev-vdW-DF2 and RPBE are such single points on r²SCAN+rVV10's structures, and not those methods' own minima or saddles. RPBE has no dispersion term, so can put a state that dispersion binds, as it does a large adsorbed molecule, far too high.", "search": "Each changed surface was searched with the potential PET-MAD-S 1.6, learned from r²SCAN without spin, with D3(BJ) added, in 144 to 528 relaxations from random starts, short hot dynamics, ligands placed anew and hops of anions. That potential was shown Mg in place of Co, and Zn for the reacting atom. The lowest forms were then annealed and ranked again by a second learned potential, for further starts. Only forms in which every ligand is whole and bonded to the reacting atom, and no other metal atom has moved by over 1.6 Å, were counted. Those counts include a deeper search, from new starts and with more moves of anions, for the surface with 2 Cl on its Co atom and 2 F fewer and the surface without its Co atom and 2 F. The vacancy was also searched without the limit on moves. Molecules' shapes and spins were searched with the learned potential OrbMol-v2. DFT relaxed the lowest one or few of each, and its own lowest is given. A lower form may exist.", "crystal": "The bulk crystal is CoF₂ in the space group P4_2/mnm, relaxed in r²SCAN+rVV10, with a 5×5×7 mesh of k-points. It starts as an antiferromagnet, and its largest moment in μB ends at 2.8 in HSE06-D3(BJ), 2.6 in RPBE, 2.6 in rev-vdW-DF2 and 2.7 in r²SCAN+rVV10."}, "known_errors": ["This sort missed our check against the temperatures at which chlorosilanes and TiCl₄ begin to etch fluoride powders, which tests only an order. Over 17 cases, the energy of an atom's whole removal from one flat face in r²SCAN+rVV10 put 28 of 38 like pairs (74%) in the measured order, where the mark was 75% and chance gives 50%. Those cases rest on seven slabs, and no other ligand or sort of surface was tested.", "A search with twice the effort and another seed led DFT to a form of one of the changed surfaces over 0.1 eV lower in 11 of 46 repeated cases (by up to 1.33 eV). Those repeats were made without any deeper search. On halides, slabs with 1.5 to 2.1 times the atoms changed 12 cases' energies by 0.076 eV on average (2.1% of their mean size), and by at most 0.22. VASP, on the same structures and where it found the same total moments, changed 26 cases' energies by 0.035 eV on average (1.3% of their mean size), and by at most 0.18. A finer k-mesh changed 24 cases' energies by 0.007 eV on average (0.2% of their mean size), and by at most 0.08.", "With two or more ligands on the atom, one search alone can miss a far lower form. ", "Molecules and crystals passed our check of the changes between like cases, against measured or tabulated enthalpies, which include the vibrations that these energies lack. r²SCAN+rVV10's mean errors, with their shares of the enthalpies' mean size, were 0.17 eV (5%) for 19 sublimations of halides, 0.10 eV (9%) for 13 gaseous dimers and adducts, 0.31 eV (33%) for 9 gas reactions that each exchange two to four F for Cl (half of it from InF₃ alone) and 0.33 eV (35%) for 4 reactions that form gaseous acetylacetonates. In the first two groups its values mostly lie above the enthalpies. On r²SCAN+rVV10's structures the four shares were 4, 8, 50 and 52% in HSE06-D3(BJ); 11, 10, 39 and 46% in rev-vdW-DF2; 43, 42, 41 and 53% in RPBE; 4, 5, 35 and 24% in ωB97M-V.", "Energies are electronic ones, extrapolated to no smearing, with no zero-point, thermal or entropy terms and no spin–orbit coupling. They hold for this slab and coverage, and the slab's size wasn't varied for this case.", "These are differences between minima. No barrier was calculated, nor any decomposition of the ligands, and each gas is the one written molecule, though some would condense or form larger ones."], "doubts": ["Some of these results are doubtful; see the notes after them."], "values": [{"quantity": "energy to take up the last ligand from its acid", "definition": "[the surface with 1 Cl on its Co atom and 1 F fewer] + HCl → [the surface with 2 Cl on its Co atom and 2 F fewer] + HF", "eV": {"r²SCAN+rVV10": -0.31, "HSE06-D3(BJ)": -0.32, "rev-vdW-DF2": -0.35, "RPBE": -0.03}, "agreement": "The 3 methods with dispersion agree on the sign, and span 0.04 eV, or 13% of r²SCAN+rVV10's value."}, {"quantity": "energy for the atom to leave with its ligands", "definition": "[the surface with 2 Cl on its Co atom and 2 F fewer] → [the surface without its Co atom and 2 F] + CoCl₂", "eV": {"r²SCAN+rVV10": 4.2, "HSE06-D3(BJ)": 3.88, "rev-vdW-DF2": 3.13, "RPBE": 1.27}, "agreement": "The 3 methods with dispersion agree on the sign, and span 1.07 eV, or 25% of r²SCAN+rVV10's value. RPBE, without dispersion, has the same sign as r²SCAN+rVV10."}, {"quantity": "energy for the atom to leave as its plain halide", "definition": "[the starting surface] → [the surface without its Co atom and 2 F] + CoF₂", "eV": {"r²SCAN+rVV10": 4.46, "HSE06-D3(BJ)": 4.17, "rev-vdW-DF2": 3.26, "RPBE": 1.94}, "agreement": "The 3 methods with dispersion agree on the sign, and span 1.20 eV, or 27% of r²SCAN+rVV10's value. RPBE, without dispersion, has the same sign as r²SCAN+rVV10."}, {"quantity": "energy of the whole removal from this site", "definition": "[the starting surface] + 2 HCl → [the surface without its Co atom and 2 F] + CoCl₂ + 2 HF", "eV": {"r²SCAN+rVV10": 3.44, "HSE06-D3(BJ)": 3.08, "rev-vdW-DF2": 2.29, "RPBE": 0.98}, "agreement": "The 3 methods with dispersion agree on the sign, and span 1.15 eV, or 33% of r²SCAN+rVV10's value. RPBE, without dispersion, has the same sign as r²SCAN+rVV10."}, {"quantity": "energy of the vacancy's healing", "definition": "[the surface without its Co atom and 2 F] → [the surface without its Co atom and 2 F, with its other metal atoms free to change sites]", "eV": {"HSE06-D3(BJ)": -0.55, "rev-vdW-DF2": -0.46, "RPBE": -0.29}}, {"quantity": "energy of the whole removal from the bulk crystal", "definition": "[one Co atom's share of the bulk crystal] + 2 HCl → CoCl₂ + 2 HF", "eV": {"r²SCAN+rVV10": 2.19, "HSE06-D3(BJ)": 1.94, "rev-vdW-DF2": 1.42, "RPBE": 0.53}, "agreement": "The 3 methods with dispersion agree on the sign, and span 0.77 eV, or 35% of r²SCAN+rVV10's value. RPBE, without dispersion, has the same sign as r²SCAN+rVV10."}, {"quantity": "energy to take up the last ligand from another reagent", "definition": "[the surface with 1 Cl on its Co atom and 1 F fewer] + SiCl₄ → [the surface with 2 Cl on its Co atom and 2 F fewer] + SiFCl₃", "eV": {"r²SCAN+rVV10": -0.85, "HSE06-D3(BJ)": -0.76, "rev-vdW-DF2": -0.83, "RPBE": -0.49}, "agreement": "The 3 methods with dispersion agree on the sign, and span 0.09 eV, or 11% of r²SCAN+rVV10's value. RPBE, without dispersion, has the same sign as r²SCAN+rVV10."}, {"quantity": "energy of the whole removal from this site by that reagent", "definition": "[the starting surface] + 2 SiCl₄ → [the surface without its Co atom and 2 F] + CoCl₂ + 2 SiFCl₃", "eV": {"r²SCAN+rVV10": 2.35, "HSE06-D3(BJ)": 2.21, "rev-vdW-DF2": 1.33, "RPBE": 0.05}, "agreement": "The 3 methods with dispersion agree on the sign, and span 1.02 eV, or 43% of r²SCAN+rVV10's value. RPBE, without dispersion, has the same sign as r²SCAN+rVV10."}], "notes": ["In RPBE and rev-vdW-DF2 a slab has next to no gap where r²SCAN+rVV10 gives it one, so those values are less sure.", "The energies of leaving and removal are to the vacancy at the atom's own site. Adding the energy of healing gives them once its neighbours have moved.", "HSE06-D3(BJ)'s values are less sure, since the program warned of the starting surface, the surface with 1 Cl on its Co atom and 1 F fewer, the surface with 2 Cl on its Co atom and 2 F fewer, the surface without its Co atom and 2 F and the surface without its Co atom and 2 F, with its other metal atoms free to change sites (dispersion reference change).", "D3's coefficients for Co switch near these structures, by a step of about 0.05 eV for each such atom, so HSE06-D3(BJ)'s values, and any that build on them, are less sure.", "rev-vdW-DF2's values are less sure, since the program warned of the surface without its Co atom and 2 F, with its other metal atoms free to change sites (unconfirmed state).", "RPBE's values are less sure, since the program warned of CoF₂ (changed orbitals)."], "states": {"about": "All of these are r²SCAN+rVV10's, unless a key names another method. An atom's number is its place in the cell, and a bonded neighbour is any atom within about 1.3 times the sum of the covalent radii. Atoms' moments are Hirshfeld's. A slab's gap and edges are those of the whole thin slab at its k-points, surface states and underside included, so they aren't the material's own. Where a molecule has no bound empty level, its LUMO is a state of its box. The dipole is the whole cell's, and is positive where its positive end is on top. Numbers differ from state to state. Positions are those of the reacting atom, its ligands and their bonded neighbours, or of the atoms around a vacancy, with the vacuum along +z.", "each": [{"state": "the starting surface", "formula": "Co₃₆F₇₂", "bonded_neighbours_Å": {"Co30": "F54 1.97, F92 2.01, F64 2.01, F82 2.02, F85 2.02"}, "bonds_that_tie_it_to_the_surface_Å": {"Co30": [1.97, 2.01, 2.01, 2.02, 2.02]}, "bader_charges_e": {"Co30": 1.52}, "moments_muB": {"cell": 0.0, "Co30": 2.74, "sizes on the other Co": "2.70 to 2.74"}, "gap_eV": {"r²SCAN+rVV10": 1.0, "HSE06-D3(BJ)": 4.01}, "band_edges_from_the_vacuum_eV": {"r²SCAN+rVV10": {"highest_filled": -5.92, "lowest_empty": -4.93}, "HSE06-D3(BJ)": {"highest_filled": -7.47, "lowest_empty": -3.46}}, "dipole_e_Å": 0.0, "positions_Å": "Co30 8.13 6.21 13.73; F54 8.09 6.16 11.76; F64 7.51 8.12 13.62; F82 8.76 4.32 14.08; F85 6.14 6.12 14.08; F92 10.13 6.32 13.62"}, {"state": "the surface with 1 Cl on its Co atom and 1 F fewer", "formula": "Co₃₆ClF₇₁", "other_starts_relaxed_by_dft_lie_higher_by_eV": [0.07, 0.21], "bonded_neighbours_Å": {"Co30": "F54 2.01, F82 2.08, F85 2.08, F64 2.09, F92 2.09, Cl108 2.52"}, "bonds_that_tie_it_to_the_surface_Å": {"Co30": [2.01, 2.08, 2.08, 2.09, 2.09]}, "ligands'_bonds_to_metal_atoms_Å": ["Cl: Cl108–Co27 2.43, Cl108–Co29 2.43, Cl108–Co30 2.52"], "rise_from_its_starting_place_Å": 0.07, "bader_charges_e": {"Co30": 1.48, "Cl108": -0.63}, "moments_muB": {"cell": 0.0, "Co30": 2.72, "sizes on the other Co": "2.69 to 2.74"}, "gap_eV": {"r²SCAN+rVV10": 0.97, "HSE06-D3(BJ)": 3.98}, "dipole_e_Å": 0.04}, {"state": "the surface with 2 Cl on its Co atom and 2 F fewer", "formula": "Co₃₆Cl₂F₇₀", "other_starts_relaxed_by_dft_lie_higher_by_eV": [0.14, 0.21], "bonded_neighbours_Å": {"Co30": "F54 2.02, F64 2.05, F84 2.11, F91 2.11, Cl108 2.36, Cl107 2.51"}, "bonds_that_tie_it_to_the_surface_Å": {"Co30": [2.02, 2.05, 2.11, 2.11]}, "ligands'_bonds_to_metal_atoms_Å": ["Cl: Cl107–Co27 2.42, Cl107–Co29 2.41, Cl107–Co30 2.51", "Cl: Cl108–Co21 2.46, Cl108–Co30 2.36, Cl108–Co36 2.31"], "rise_from_its_starting_place_Å": 0.1, "bader_charges_e": {"Co30": 1.42, "Cl107": -0.62, "Cl108": -0.6, "sum over the ligands": -1.23}, "moments_muB": {"cell": 0.0, "Co30": 2.69, "sizes on the other Co": "2.69 to 2.74"}, "gap_eV": {"r²SCAN+rVV10": 0.94, "HSE06-D3(BJ)": 3.94}, "band_edges_from_the_vacuum_eV": {"r²SCAN+rVV10": {"highest_filled": -5.85, "lowest_empty": -4.91}, "HSE06-D3(BJ)": {"highest_filled": -7.39, "lowest_empty": -3.45}}, "dipole_e_Å": 0.05, "positions_Å": "Co21 7.52 2.54 13.87; Co27 11.31 7.92 13.78; Co29 8.58 9.82 13.80; Co30 8.25 6.49 13.82; Co36 10.86 4.45 13.72; F54 8.06 6.14 11.84; F64 7.37 8.27 13.31; F84 6.18 6.18 14.09; F91 10.26 6.30 13.22; Cl107 9.43 8.14 15.29; Cl108 8.81 4.41 14.79"}, {"state": "HCl", "formula": "HCl", "bonded_neighbours_Å": {"H1": "Cl2 1.28"}, "bader_charges_e": {"H1": 0.29, "Cl2": -0.29}}, {"state": "HF", "formula": "HF", "bonded_neighbours_Å": {"H1": "F2 0.92"}, "bader_charges_e": {"H1": 0.72, "F2": -0.72}}, {"state": "the surface without its Co atom and 2 F", "formula": "Co₃₅F₇₀", "other_starts_relaxed_by_dft_lie_higher_by_eV": [0.1, 0.16], "bonded_neighbours_Å": {"F53": "Co18 1.96, Co8 1.96", "F81": "Co35 1.87, Co21 1.99", "F84": "Co30 1.87, Co23 1.99", "Co35": "F81 1.87, F78 1.99, F97 2.00, F88 2.08, F99 2.11", "F63": "Co29 1.94, Co30 2.00", "Co27": "F98 1.92, F97 1.94, F89 2.04, F91 2.06, F90 2.09", "Co29": "F98 1.92, F63 1.94, F93 2.04, F91 2.05, F92 2.09", "Co21": "F95 1.95, F81 1.99, F94 2.00, F83 2.12, F80 2.15"}, "moments_muB": {"cell": -3.0, "sizes on the other Co": "2.69 to 2.74"}, "gap_eV": {"r²SCAN+rVV10": 0.82, "HSE06-D3(BJ)": 3.79}, "dipole_e_Å": 0.14, "positions_Å": "Co21 7.61 2.67 13.91; Co27 11.14 7.88 13.63; Co29 8.61 9.62 13.63; Co35 10.79 4.32 13.81; F53 8.21 6.33 11.79; F63 6.88 9.22 14.44; F81 8.95 4.13 14.11; F84 5.89 6.23 14.11"}, {"state": "CoCl₂", "formula": "CoCl₂", "bonded_neighbours_Å": {"Co1": "Cl2 2.06, Cl3 2.06"}, "bader_charges_e": {"Co1": 1.06, "Cl2": -0.53, "Cl3": -0.53}, "moments_muB": {"molecule": 3.0, "Co1": 2.58, "Cl2": 0.21, "Cl3": 0.21}, "homo_lumo_gap_eV": {"r²SCAN+rVV10": 1.79, "HSE06-D3(BJ)": 4.3}, "positions_Å": "Co1 8.00 8.01 8.01; Cl2 9.47 9.05 7.00; Cl3 6.54 6.96 9.01"}, {"state": "CoF₂", "formula": "CoF₂", "other_starts_relaxed_by_dft_lie_higher_by_eV": [0.0], "bonded_neighbours_Å": {"Co1": "F3 1.71, F2 1.71"}, "bader_charges_e": {"Co1": 1.3, "F3": -0.65}, "moments_muB": {"molecule": 3.0, "Co1": 2.65, "F2": 0.17, "F3": 0.17}}, {"state": "the surface without its Co atom and 2 F, with its other metal atoms free to change sites", "formula": "Co₃₅F₇₀", "other_starts_relaxed_by_dft_lie_higher_by_eV": [0.59], "bonded_neighbours_Å": {"Co23": "F84 1.95, F53 1.97, F91 2.04, F63 2.04, F81 2.07", "F53": "Co23 1.97, Co18 2.04, Co8 2.05", "F84": "Co30 1.95, Co23 1.95", "F81": "Co35 2.04, Co21 2.05, Co23 2.07", "F91": "Co35 2.00, Co23 2.04, Co27 2.10", "F63": "Co29 2.02, Co30 2.04, Co23 2.04", "Co21": "F83 1.90, F96 1.95, F82 2.04, F80 2.04, F81 2.05", "Co25": "F86 1.90, F97 1.94, F88 2.03, F89 2.04, F87 2.05"}, "moments_muB": {"cell": -3.0, "sizes on the other Co": "2.69 to 2.75"}, "gap_eV": {"r²SCAN+rVV10": 0.87, "HSE06-D3(BJ)": 3.88}, "dipole_e_Å": 0.31}, {"state": "SiCl₄", "formula": "SiCl₄", "bonded_neighbours_Å": {"Si1": "Cl3 2.02, Cl2 2.02, Cl5 2.02, Cl4 2.02"}, "bader_charges_e": {"Si1": 3.03, "Cl5": -0.76}}, {"state": "SiFCl₃", "formula": "SiCl₃F", "bonded_neighbours_Å": {"Si1": "F2 1.57, Cl3 2.01, Cl4 2.01, Cl5 2.01"}, "bader_charges_e": {"Si1": 3.14, "F2": -0.86, "Cl5": -0.76}}]}, "notes_on_the_results": {"doubts": ["The single point of the surface with 2 Cl on its Co atom and 2 F fewer has a force of 0.17 eV/Å, where the run that made its structure had 0.01."]}, "run_times": ["r²SCAN+rVV10 relaxation in our DFT code, with the learned potential PET-MAD choosing the steps, 12 runs (105 to 108 atoms): 1,174 to 5,034 s each on 16 vCPUs (AMD EPYC, Intel Xeon).", "r²SCAN+rVV10 single point in our DFT code, with a search for lower electronic states, 12 runs (105 to 108 atoms): 1,163 to 3,924 s each on 16 vCPUs (AMD EPYC, AMD EPYC 9755, Intel Xeon, Intel Xeon 6975P-C).", "search for low forms with the learned potential PET-MAD and D3(BJ), 8 runs (105 to 108 atoms): 947 to 4,409 s each on 16 vCPUs (AMD EPYC, Intel Xeon).", "rev-vdW-DF2 single point in our DFT code, with a search for lower electronic states, 5 runs (105 to 108 atoms): 337 to 1,147 s each on 16 vCPUs (AMD EPYC, Intel Xeon).", "RPBE single point in our DFT code, with a search for lower electronic states, 5 runs (105 to 108 atoms): 512 to 1,770 s each on 16 vCPUs (AMD EPYC, Intel Xeon).", "HSE06-D3(BJ) single point in our DFT code, with a search for lower electronic states, 2 runs (105 to 108 atoms): 4,300 to 6,522 s each on 16 vCPUs (Intel Xeon).", "anneals by molecular dynamics, and relaxations with a learned potential, and not DFT, 4 runs (105 to 108 atoms): 76 to 117 s each on one shared H100.", "HSE06-D3(BJ) single point in our DFT code, with a search for lower electronic states, 3 runs (105 to 108 atoms): 76 to 85 s each on one H100.", "search for a molecule's low forms with the learned potential OrbMol-v2, 6 runs (2 to 5 atoms): 9 to 26 s each on 8 vCPUs (AMD EPYC).", "r²SCAN+rVV10 relaxation of a molecule in our DFT code, with the learned potential OrbMol-v2 choosing the steps, 7 runs (2 to 5 atoms): 12 to 204 s each on 16 vCPUs (AMD EPYC).", "r²SCAN+rVV10 single point of a molecule in our DFT code, with a search for lower electronic states, 7 runs (2 to 5 atoms): 31 to 192 s each on 8 vCPUs (AMD EPYC).", "rev-vdW-DF2 single point of a molecule in our DFT code, with a search for lower electronic states, 6 runs (2 to 5 atoms): 18 to 92 s each on 8 vCPUs (AMD EPYC).", "RPBE single point of a molecule in our DFT code, with a search for lower electronic states, 6 runs (2 to 5 atoms): 9 to 57 s each on 8 vCPUs (AMD EPYC).", "HSE06-D3(BJ) single point of a molecule in our DFT code, with a search for lower electronic states, 4 runs (2 to 5 atoms): 17 to 28 s each on 8 vCPUs (AMD EPYC).", "ωB97M-V single point of a molecule in our DFT code, with a search for lower electronic states, 4 runs (2 to 5 atoms): 60 to 99 s each on 8 vCPUs (AMD EPYC).", "HSE06-D3(BJ) single point of a molecule in our DFT code, with a search for lower electronic states, 2 runs (3 atoms): 17 to 25 s each on one H200.", "ωB97M-V single point of a molecule in our DFT code, with a search for lower electronic states, 2 runs (3 atoms): 19 to 27 s each on one H200.", "r²SCAN+rVV10 single point of the bulk crystal in our DFT code, with a search for lower electronic states (6 atoms): 12 s on 16 vCPUs (AMD EPYC).", "rev-vdW-DF2 single point of the bulk crystal in our DFT code, with a search for lower electronic states (6 atoms): 8 s on 16 vCPUs (AMD EPYC).", "RPBE single point of the bulk crystal in our DFT code, with a search for lower electronic states (6 atoms): 7 s on 16 vCPUs (AMD EPYC).", "HSE06-D3(BJ) single point of the bulk crystal in our DFT code, with a search for lower electronic states (6 atoms): 18 s on one H200."]}